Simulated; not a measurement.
{"formula": "Mn7SiO12", "space_group": "I4_1/acd", "property": "relaxed structure and ground state", "method": {"name": "r²SCAN", "program": "VASP 6.6.1", "in_general": "The crystal is relaxed with density functional theory in VASP, a plane-wave PAW code, using r²SCAN, a meta-GGA functional, with spin. DFT starts from a learned potential's guess (PET-MAD or PET-OMat) where that lies near the starting structure, and from the starting structure too where the guess goes far. A few collinear magnetic orders are tried wherever a moment survives, and the relaxation keeps the starting symmetry unless such an order lowers it. All this is at 0 K, for perfectly ordered crystals, without zero-point energy, spin–orbit coupling, a Hubbard U or long-range dispersion forces. VASP gives the energies, forces and stresses, and our own optimiser moves the atoms and the cell, with the stress corrected for the finite cutoff."}, "structure": {"origin_choice": 2, "cell": {"a": 9.451, "c": 18.689}, "sites": [["Mn", "8b", 0, 0.25, 0.125], ["Mn", "16c", 0, 0, 0], ["Mn", "16e", 0.0361, 0, 0.25], ["Mn", "16f", 0.2314, 0.4814, 0.125], ["Si", "8a", 0, 0.25, 0.375], ["O", "32g", 0.0775, 0.1336, 0.9252], ["O", "32g", 0.1017, 0.1026, 0.6945], ["O", "32g", 0.1451, 0.0713, 0.0568]], "relaxed_in": "r²SCAN", "starting_structure": "a measured one from the Crystallography Open Database", "before_relaxation": {"space_group": "I4_1/acd", "origin_choice": 2, "cell": {"a": 9.427, "c": 18.695}, "sites": [["Mn", "8b", 0, 0.25, 0.125], ["Mn", "16c", 0, 0, 0], ["Mn", "16e", 0.0337, 0, 0.25], ["Mn", "16f", 0.2326, 0.4826, 0.125], ["Si", "8a", 0, 0.25, 0.375], ["O", "32g", 0.078, 0.134, 0.9254], ["O", "32g", 0.105, 0.1003, 0.6961], ["O", "32g", 0.1452, 0.0734, 0.0568]]}}, "values": {"volume_Å3_per_atom": 10.43, "density_g_per_cm3": 4.81, "formation_energy_eV_per_atom": -2.242, "cohesive_energy_eV_per_atom": 5.29, "band_gap_eV": 0.38, "least_direct_gap_eV": 0.38, "magnetic_order": "ferromagnetic", "net_spin_moment_μB_per_formula_unit": 29.0, "largest_atomic_spin_moment_μB": 4.09}, "measured": ["Measured at an unlisted temperature: a = 9.427 Å and c = 18.695 Å (Miletich et al., Physics and Chemistry of Minerals, 1998; COD 9006542). The relaxed volume is 0.5% larger. In the measured cell, the relaxed fractional coordinates put every atom within 0.05 Å of its measured place."], "notes_on_the_results": {"notes": ["Relaxed Mn₇SiO₁₂: space group I4_1/acd, 80 atoms in the primitive cell, 10.43 Å³ per atom, 4.81 g/cm³", "Neighbours: Mn1 has 8 O (4 at 2.13 and 4 at 2.52 Å). Mn2 has 6 O (2 at 1.86, 2 at 2.02 and 2 at 2.23 Å) [MnO₆ octahedron, uneven bonds, angles 81 to 99°]. Mn3 and Mn4 have 6 O (4 at 1.93 to 1.98 and 2 at 2.25 to 2.28 Å). Si has 4 O at 1.62 Å [SiO₄ tetrahedron]. O1 has 1 Si at 1.62 Å and 3 Mn (1 at 2.02, 1 at 2.25 and 1 at 2.28 Å). O2 has 4 Mn at 1.93 to 2.23 Å. O3 has 4 Mn (3 at 1.86 to 1.98 and 1 at 2.52 Å). The shortest Mn–Mn distance is 3.09 Å and Mn–Si 3.32 Å.", "Formation energy: −2.242 eV per atom, from antiferromagnetic δ-Mn (space group Im-3m, lower in r²SCAN than its usual form), Si (space group Fd-3m) and O₂ molecules.", "Magnetism: undecided, since a doubled cell would be over our limit of 80 atoms, and so no order that alternates from cell to cell was tried. The results here are for the lowest order that was found without doubling the cell, which is ferromagnetic, with a net moment of 29.00 μB per formula unit (μ₀M = 1.619 T). The moments within atomic spheres, whose radii are about 0.4 of each atom's shortest bond and so grow with it, are Mn1 4.09, Mn2 3.27, Mn3 3.41, Mn4 3.38, O1 0.10, O2 0.05 μB.", "This is the lowest state found from ten collinear starts. On the structure relaxed from parallel spins, rougher runs with fewer k-points give the states these energies in meV per Mn, by the share of pairs that are opposed: parallel, 0; none of Mn1–Mn4 at 3.09 Å, all of Mn2–Mn3 at 3.11 Å, all of Mn2–Mn4 at 3.20 Å, none of Mn3–Mn4 at 3.21 Å and all of Mn2–Mn4 at 3.45 Å, +16.3; all of Mn1–Mn4 at 3.09 Å, none of Mn2–Mn3 at 3.11 Å, none of Mn2–Mn4 at 3.20 Å, none of Mn3–Mn4 at 3.21 Å and none of Mn2–Mn4 at 3.45 Å, +16.3. With each relaxed and with the full k-points, the best other state lies 11.6 meV per Mn higher. The list leaves out further states, from +18.2 up.", "Band gap (r²SCAN): 0.38 eV, direct, at a point near k = (0.43, 0.43, 0). Both edges belong to the majority spin. Here k is in the reciprocal axes of the conventional cell."]}, "run_times": {"this_calculation": ["The learned potential PET-OMat, first guess at the structure, which DFT may not use (80 atoms): 14 s on 4 vCPUs (AMD EPYC).", "VASP, r²SCAN single point, 15 runs (80 atoms, spin-polarised): from 32 min (16 k-points, light settings) to 1.9 h (32 k-points) on 16 vCPUs, summing to 17 h.", "VASP, r²SCAN single point (80 atoms, 4×4×4 k-mesh, spin-polarised): 86 min on 32 vCPUs (AMD EPYC).", "The learned potential PET-OMat, finite-difference Hessian to precondition DFT's relaxation, 4 runs (80 atoms): 19 to 28 s each on 4 vCPUs (AMD EPYC), summing to 93 s.", "VASP, r²SCAN relaxation, 4 runs (80 atoms, 16 k-points, spin-polarised): from 72 min to 1.7 h (both of those: 3 steps) on 32 vCPUs, summing to 6.0 h.", "VASP, r²SCAN single point with band energies (80 atoms, 32 k-points, bands at 72 k-points, spin-polarised): 6.2 h on 32 vCPUs (AMD EPYC).", "Together these used 704 vCPU-hours."]}}